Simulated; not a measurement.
{"formula": "La2Mo2O7", "space_group": "Pnnm", "property": "infrared spectrum", "method": {"name": "r²SCAN+U (U = 2.7 eV on Mo), from the harmonic vibrations at Γ and the Born charges, with those charges from Berry phases, and with the electronic permittivity in HSE06", "program": "dft", "known_error": "In our tests of r²SCAN on 200 measured infrared and Raman lines of 41 crystals, half of the frequencies were within 1.6% and nine in ten within 7%, soft ones worst, but no intensity was compared with a measurement; none of those tests was on a magnet."}, "notes": ["By symmetry, the optical modes are 10Ag + 10B1g + 5B2g + 5B3g, seen in Raman spectra alone; 5B1u + 11B2u + 11B3u, seen in infrared spectra alone; and 6Au, seen in neither.", "The magnetic order has less symmetry than the atoms, and the modes are averaged over its domains, so any splitting that it causes is left out.", "The lines are at their harmonic, transverse frequencies. Stability away from Γ wasn't calculated. Intensities are areas, averaged over directions and for a mole of the formula as it's written. A relative one has the largest as 100, and is null where symmetry forbids the line. Brackets give the direction of the field that is absorbed. Only the main shares of the kinetic energy are given. A line with no motion named may still stretch bonds.", "The remaining notes are on the crystal's structure and ground state.", "A real form can lie above another if it is made at high pressure or temperature. DFT can also misrank two forms, as r²SCAN puts rutile above anatase, and hcp Co above bcc.", "The gap in r²SCAN+U may be too narrow, but a U on Mo or W can also open a gap in a crystal that is really a metal.", "r²SCAN+U can choose the wrong magnetic order, or give one to a crystal that really has none."], "caution": "Some of these results are doubtful; see the notes after them.", "values": {"infrared_active_lines": 27, "strongest_line_cm-1": 592, "its_intensity_km_per_mol": 2660, "total_intensity_km_per_mol": 15011, "highest_polar_longitudinal_frequency_cm-1": 801, "lines": [{"frequency_cm-1": 51, "symmetry": "B2u (∥ b)", "relative_intensity": 2, "raman_active": false, "kinetic_energy": "Mo 46%, O 27%, La 27%"}, {"frequency_cm-1": 63, "symmetry": "Au", "relative_intensity": null, "raman_active": false, "kinetic_energy": "La 55%, Mo 32%"}, {"frequency_cm-1": 68, "symmetry": "Ag", "relative_intensity": null, "raman_active": true, "kinetic_energy": "La 81%"}, {"frequency_cm-1": 76, "symmetry": "B2g", "relative_intensity": null, "raman_active": true, "kinetic_energy": "La 96%"}, {"frequency_cm-1": 86, "symmetry": "B3g", "relative_intensity": null, "raman_active": true, "kinetic_energy": "La 89%"}, {"frequency_cm-1": 96, "symmetry": "B3u (∥ a)", "relative_intensity": 0, "raman_active": false, "kinetic_energy": "La 73%, O 17%"}, {"frequency_cm-1": 109, "symmetry": "B1u (∥ c)", "relative_intensity": 18, "raman_active": false, "kinetic_energy": "La 51%, Mo 30%, O 19%"}, {"frequency_cm-1": 111, "symmetry": "Au", "relative_intensity": null, "raman_active": false, "kinetic_energy": "La 44%, Mo 34%, O 22%"}, {"frequency_cm-1": 112, "symmetry": "B1g", "relative_intensity": null, "raman_active": true, "kinetic_energy": "La 84%"}, {"frequency_cm-1": 113, "symmetry": "B3g", "relative_intensity": null, "raman_active": true, "kinetic_energy": "Mo 77%"}, {"frequency_cm-1": 120, "symmetry": "Ag", "relative_intensity": null, "raman_active": true, "kinetic_energy": "La 83%"}, {"frequency_cm-1": 123, "symmetry": "B2g", "relative_intensity": null, "raman_active": true, "kinetic_energy": "Mo 88%"}, {"frequency_cm-1": 126, "symmetry": "B3u (∥ a)", "relative_intensity": 10, "raman_active": false, "kinetic_energy": "Mo 34%, La 34%, O 32%"}, {"frequency_cm-1": 135, "symmetry": "B2u (∥ b)", "relative_intensity": 18, "raman_active": false, "kinetic_energy": "La 41%, Mo 33%, O 25%"}, {"frequency_cm-1": 143, "symmetry": "B1g", "relative_intensity": null, "raman_active": true, "kinetic_energy": "La 69%, Mo 19%"}, {"frequency_cm-1": 155, "symmetry": "B3u (∥ a)", "relative_intensity": 5, "raman_active": false, "kinetic_energy": "Mo 56%, La 27%, O 17%"}, {"frequency_cm-1": 168, "symmetry": "B2u (∥ b)", "relative_intensity": 5, "raman_active": false, "kinetic_energy": "La 77%, O 18%"}, {"frequency_cm-1": 176, "symmetry": "Ag", "relative_intensity": null, "raman_active": true, "kinetic_energy": "Mo 48%, O 34%, La 18%"}, {"frequency_cm-1": 190, "symmetry": "B1g", "relative_intensity": null, "raman_active": true, "kinetic_energy": "Mo 36%, La 34%, O 30%"}, {"frequency_cm-1": 224, "symmetry": "Au", "relative_intensity": null, "raman_active": false, "kinetic_energy": "O 80%, Mo 19%"}, {"frequency_cm-1": 226, "symmetry": "B2g", "relative_intensity": null, "raman_active": true, "kinetic_energy": "O 98%"}, {"frequency_cm-1": 226, "symmetry": "B3u (∥ a)", "relative_intensity": 1, "raman_active": false, "kinetic_energy": "O 76%, La 16%"}, {"frequency_cm-1": 227, "symmetry": "B1u (∥ c)", "relative_intensity": 60, "raman_active": false, "kinetic_energy": "O 82%, Mo 17%"}, {"frequency_cm-1": 233, "symmetry": "B2u (∥ b)", "relative_intensity": 0, "raman_active": false, "kinetic_energy": "O 84%"}, {"frequency_cm-1": 241, "symmetry": "Ag", "relative_intensity": null, "raman_active": true, "kinetic_energy": "O 51%, Mo 39%"}, {"frequency_cm-1": 246, "symmetry": "B1g", "relative_intensity": null, "raman_active": true, "kinetic_energy": "Mo 55%, O 40%"}, {"frequency_cm-1": 263, "symmetry": "Au", "relative_intensity": null, "raman_active": false, "kinetic_energy": "O 94%"}, {"frequency_cm-1": 271, "symmetry": "B3u (∥ a)", "relative_intensity": 53, "raman_active": false, "kinetic_energy": "O 84%, Mo 16%"}, {"frequency_cm-1": 271, "symmetry": "B1u (∥ c)", "relative_intensity": 60, "raman_active": false, "kinetic_energy": "O 83%, Mo 16%"}, {"frequency_cm-1": 272, "symmetry": "B3g", "relative_intensity": null, "raman_active": true, "kinetic_energy": "O 99%"}, {"frequency_cm-1": 275, "symmetry": "B2u (∥ b)", "relative_intensity": 1, "raman_active": false, "kinetic_energy": "O 86%"}, {"frequency_cm-1": 291, "symmetry": "B3g", "relative_intensity": null, "raman_active": true, "kinetic_energy": "O 90%"}, {"frequency_cm-1": 305, "symmetry": "B1u (∥ c)", "relative_intensity": 1, "raman_active": false, "kinetic_energy": "O 100%"}, {"frequency_cm-1": 310, "symmetry": "Au", "relative_intensity": null, "raman_active": false, "kinetic_energy": "O 94%"}, {"frequency_cm-1": 315, "symmetry": "B1g", "relative_intensity": null, "raman_active": true, "kinetic_energy": "O 71%, Mo 28%"}, {"frequency_cm-1": 319, "symmetry": "B2g", "relative_intensity": null, "raman_active": true, "kinetic_energy": "O 94%"}, {"frequency_cm-1": 324, "symmetry": "Ag", "relative_intensity": null, "raman_active": true, "kinetic_energy": "O 68%, Mo 27%"}, {"frequency_cm-1": 325, "symmetry": "B2u (∥ b)", "relative_intensity": 2, "raman_active": false, "kinetic_energy": "O 98%"}, {"frequency_cm-1": 331, "symmetry": "B3u (∥ a)", "relative_intensity": 2, "raman_active": false, "kinetic_energy": "O 99%"}, {"frequency_cm-1": 352, "symmetry": "Ag", "relative_intensity": null, "raman_active": true, "kinetic_energy": "O 90%"}, {"frequency_cm-1": 359, "symmetry": "B1g", "relative_intensity": null, "raman_active": true, "kinetic_energy": "O 94%"}, {"frequency_cm-1": 370, "symmetry": "B2u (∥ b)", "relative_intensity": 16, "raman_active": false, "kinetic_energy": "O 65%, Mo 33%", "motion": "stretches Mo–O"}, {"frequency_cm-1": 375, "symmetry": "B3u (∥ a)", "relative_intensity": 51, "raman_active": false, "kinetic_energy": "O 85%"}, {"frequency_cm-1": 385, "symmetry": "Ag", "relative_intensity": null, "raman_active": true, "kinetic_energy": "O 85%, Mo 15%", "motion": "stretches Mo–O"}, {"frequency_cm-1": 397, "symmetry": "Ag", "relative_intensity": null, "raman_active": true, "kinetic_energy": "O 70%, Mo 29%"}, {"frequency_cm-1": 403, "symmetry": "B3u (∥ a)", "relative_intensity": 5, "raman_active": false, "kinetic_energy": "O 92%", "motion": "stretches Mo–O"}, {"frequency_cm-1": 403, "symmetry": "B1g", "relative_intensity": null, "raman_active": true, "kinetic_energy": "O 83%, Mo 16%", "motion": "stretches Mo–O"}, {"frequency_cm-1": 444, "symmetry": "B2u (∥ b)", "relative_intensity": 0, "raman_active": false, "kinetic_energy": "O 99%", "motion": "stretches Mo–O"}, {"frequency_cm-1": 455, "symmetry": "B1g", "relative_intensity": null, "raman_active": true, "kinetic_energy": "O 79%, Mo 19%", "motion": "stretches Mo–O"}, {"frequency_cm-1": 488, "symmetry": "B3u (∥ a)", "relative_intensity": 6, "raman_active": false, "kinetic_energy": "O 98%", "motion": "stretches Mo–O"}, {"frequency_cm-1": 493, "symmetry": "B2u (∥ b)", "relative_intensity": 70, "raman_active": false, "kinetic_energy": "O 88%", "motion": "stretches Mo–O"}, {"frequency_cm-1": 495, "symmetry": "Ag", "relative_intensity": null, "raman_active": true, "kinetic_energy": "O 94%", "motion": "stretches Mo–O"}, {"frequency_cm-1": 559, "symmetry": "B2g", "relative_intensity": null, "raman_active": true, "kinetic_energy": "O 96%", "motion": "stretches Mo–O"}, {"frequency_cm-1": 559, "symmetry": "B3g", "relative_intensity": null, "raman_active": true, "kinetic_energy": "O 96%", "motion": "stretches Mo–O"}, {"frequency_cm-1": 588, "symmetry": "B1g", "relative_intensity": null, "raman_active": true, "kinetic_energy": "O 97%", "motion": "stretches Mo–O"}, {"frequency_cm-1": 592, "symmetry": "B1u (∥ c)", "relative_intensity": 100, "raman_active": false, "kinetic_energy": "O 97%", "motion": "stretches Mo–O"}, {"frequency_cm-1": 592, "symmetry": "Au", "relative_intensity": null, "raman_active": false, "kinetic_energy": "O 97%", "motion": "stretches Mo–O"}, {"frequency_cm-1": 594, "symmetry": "B2u (∥ b)", "relative_intensity": 3, "raman_active": false, "kinetic_energy": "O 90%", "motion": "stretches Mo–O"}, {"frequency_cm-1": 608, "symmetry": "Ag", "relative_intensity": null, "raman_active": true, "kinetic_energy": "O 97%", "motion": "stretches Mo–O"}, {"frequency_cm-1": 619, "symmetry": "B1g", "relative_intensity": null, "raman_active": true, "kinetic_energy": "O 93%", "motion": "stretches Mo–O"}, {"frequency_cm-1": 643, "symmetry": "B3u (∥ a)", "relative_intensity": 35, "raman_active": false, "kinetic_energy": "O 81%, Mo 18%", "motion": "stretches Mo–O"}, {"frequency_cm-1": 720, "symmetry": "B2u (∥ b)", "relative_intensity": 0, "raman_active": false, "kinetic_energy": "O 99%", "motion": "stretches Mo–O"}, {"frequency_cm-1": 720, "symmetry": "B3u (∥ a)", "relative_intensity": 39, "raman_active": false, "kinetic_energy": "O 99%", "motion": "stretches Mo–O"}]}, "structure": {"cell": {"a": 6.041, "b": 12.413, "c": 3.929}, "sites": [["La", "4g", 0.3974, 0.3445, 0], ["Mo", "4g", 0.3111, 0.0534, 0], ["O", "2a", 0, 0, 0], ["O", "4g", 0.1461, 0.201, 0], ["O", "4g", 0.2295, 0.5437, 0], ["O", "4g", 0.3882, 0.8839, 0]], "relaxed_in": "r²SCAN+U (U = 2.7 eV on Mo)", "starting_structure": "a measured one from the Crystallography Open Database"}, "ground_state": {"method": "r²SCAN+U", "program": "dft", "energy_above_hull_meV_per_atom": 67, "magnetic_order": "antiferromagnetic"}, "notes_on_the_results": {"notes": ["The field's k-mesh was a little too coarse. So HSE06's response is corrected by half of the change that PBEsol+U shows from that mesh to a converged one, since HSE06's electronic permittivity changed by about that share in our tests. Uncorrected, the mean electronic permittivity is 5.97. In our tests HSE06's electronic permittivity was 5% below the measured one in MnO, and 7 to 25% below PBEsol+U's in four oxides.", "The Born charges, as means over directions and each element's atoms, are 4.45 for La, 5.17 for Mo and −2.75 for O.", "The remaining notes are on the crystal's structure and ground state.", "The crystal lies 67 meV per atom above another structure of this formula, one built by analogy with a form of Sm₂Mo₂O₇, in space group I4_1/a.", "A U works against bonds between atoms of Mo or W, and favours moments in their place: in our tests with r²SCAN, it removed the pairs of MoO₂'s measured structure, and took the real La₂Mo₂O₇ from 9 to 67 meV per atom above the hull. This crystal has such bonds, so its energy above the hull is probably too high. Here such atoms have moments and lie near enough to bond, so those moments, the structure and any gap may be false."]}, "run_times": {"this_property": ["r²SCAN+U finite-difference Γ-point phonons with their ground state (44 atoms, 48 k-points, spin-polarised): 2.3 h on 16 vCPUs (AMD EPYC).", "r²SCAN+U single point with Berry-phase polarisation (44 atoms, 90 k-points, spin-polarised): 4.9 min on 16 vCPUs (AMD EPYC).", "r²SCAN+U single point with Berry-phase polarisation, 33 runs (44 atoms, 90 k-points, spin-polarised): 7.0 to 10 min each on 32 vCPUs (AMD EPYC), summing to 4.8 h.", "HSE06 single point, 2 runs (44 atoms, 18 k-points, spin-polarised): 80 to 92 min each on 16 vCPUs (Intel Xeon).", "HSE06 DFPT permittivity and Born charges with their ground state (44 atoms, 18 k-points, spin-polarised): 2.8 h on 32 vCPUs (AMD EPYC).", "PBEsol+U single point, 2 runs (44 atoms, 16 k-points, spin-polarised): 78 to 93 s each on 4 vCPUs (AMD EPYC).", "PBEsol+U single point (44 atoms, 72 k-points, spin-polarised): 50 s on 16 vCPUs (AMD EPYC).", "PBEsol+U search for the lowest filling of the orbitals (44 atoms, 4 k-points, spin-polarised, light settings): 3.8 min on 4 vCPUs (AMD EPYC).", "PBEsol+U single point with band energies, 3 runs (44 atoms, 72 k-points, spin-polarised): from 1.9 min (bands at 33 k-points) to 2.8 min (bands at 59 k-points) on 16 vCPUs (AMD EPYC), summing to 7.0 min.", "PBEsol+U DFPT permittivity and Born charges with their ground state (44 atoms, 18 k-points, spin-polarised): 13 min on 16 vCPUs (AMD EPYC).", "PBEsol+U DFPT permittivity and Born charges with their ground state (44 atoms, 48 k-points, 192-point k-mesh for the field's response in a reduced basis, spin-polarised): 14 min on 32 vCPUs (AMD EPYC).", "Together these used 340 vCPU-hours."]}}